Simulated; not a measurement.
{"formula": "Tl2Hg3S4", "space_group": "C2/c", "property": "relaxed structure and ground state", "method": {"name": "r²SCAN", "program": "VASP 6.6.1", "in_general": "The crystal is relaxed with density functional theory in VASP, a plane-wave PAW code, using r²SCAN, a meta-GGA functional, with spin. DFT starts from a learned potential's guess (PET-MAD or PET-OMat) where that lies near the starting structure, and from the starting structure too where the guess goes far. A few collinear magnetic orders are tried wherever a moment survives, and the relaxation keeps the starting symmetry unless such an order lowers it. All this is at 0 K, for perfectly ordered crystals, without zero-point energy, spin–orbit coupling, a Hubbard U or long-range dispersion forces. VASP gives the energies, forces and stresses, and our own optimiser moves the atoms and the cell, with the stress corrected for the finite cutoff.", "caveats": ["Spin–orbit coupling, which is left out, may narrow this gap. In our tests on 202 insulators with thallium, pooled over methods from PBE and r²SCAN to hybrids and G₀W₀, it took 0.15 eV off the gap in the median, and up to 1.0."]}, "structure": {"cell": {"a": 11.793, "b": 6.73, "c": 13.347, "beta": 114.11}, "sites": [["Tl", "8f", 0.1816, 0.0745, 0.0555], ["Hg", "4e", 0, 0.1184, 0.25], ["Hg", "8f", 0.0573, 0.3922, 0.6529], ["S", "8f", 0.082, 0.3429, 0.4227], ["S", "8f", 0.1759, 0.1185, 0.7509]], "relaxed_in": "r²SCAN", "starting_structure": "a measured one from the Crystallography Open Database", "before_relaxation": {"space_group": "C2/c", "cell": {"a": 11.493, "b": 6.695, "c": 12.937, "beta": 114.98}, "sites": [["Tl", "8f", 0.174, 0.0785, 0.0494], ["Hg", "4e", 0, 0.1252, 0.25], ["Hg", "8f", 0.0616, 0.3869, 0.6522], ["S", "8f", 0.0871, 0.3527, 0.4256], ["S", "8f", 0.1787, 0.1093, 0.7566]]}}, "values": {"volume_Å3_per_atom": 26.86, "density_g_per_cm3": 7.82, "formation_energy_eV_per_atom": -0.316, "cohesive_energy_eV_per_atom": 2.23, "band_gap_eV": 1.9, "least_direct_gap_eV": 2.14, "magnetic_order": "none"}, "measured": ["Measured at an unlisted temperature: a = 11.493 Å, b = 6.695 Å, c = 12.937 Å and β = 114.98° (Johnsen et al., Chemistry of Materials, 2011; COD 4000817). The relaxed volume is 7.2% larger. In the measured cell, the relaxed fractional coordinates put every atom within 0.10 Å of its measured place."], "notes_on_the_results": {"notes": ["Relaxed Tl₂Hg₃S₄: space group C2/c, 18 atoms in the primitive cell, 26.86 Å³ per atom, 7.82 g/cm³", "Neighbours: Tl has 4 S at 2.94 to 3.27 Å and 1 Tl at 3.51 Å [TlS₄, all to one side, with angles of 74 to 161°; 1 more S at 3.71 Å]. Hg1 has 4 S (2 at 2.59 and 2 at 2.61 Å) [HgS₄ tetrahedron, angles 105 to 112°]. Hg2 has 4 S (2 at 2.35 to 2.36 and 2 at 3.22 to 3.25 Å, the nearest two 169° apart) [HgS₄, with angles of 84 to 169°]. S1 has 3 Hg (1 at 2.35, 1 at 2.59 and 1 at 3.22 Å, the nearest two 97° apart) and 2 Tl at 3.10 and 3.27 Å. S2 has 3 Hg (1 at 2.36, 1 at 2.61 and 1 at 3.25 Å, the nearest two 101° apart) and 2 Tl at 2.94 and 3.20 Å. The shortest Hg–Hg distance is 3.38 Å and Tl–Hg 3.72 Å.", "Formation energy: −0.316 eV per atom, from hcp Tl (space group P6_3/mmc), solid Hg (space group R-3m) and orthorhombic S₈ (space group Fddd).", "Magnetism: no moments survive from a start with parallel spins.", "Band gap (r²SCAN): 1.90 eV, indirect, from the zone-boundary point k = (0.5, 0.5, 0) to Γ. The least direct gap is 2.14 eV, at the zone-boundary point k = (0.5, 0.5, 0). Spin–orbit coupling, which is left out, may narrow this gap. In our tests on 202 insulators with thallium, pooled over methods from PBE and r²SCAN to hybrids and G₀W₀, it took 0.15 eV off the gap in the median, and up to 1.0. Here k is in the reciprocal axes of the conventional cell."]}, "run_times": {"this_calculation": ["VASP, r²SCAN single point (18 atoms, 15 k-points, spin-polarised, light settings): 11 min on 4 vCPUs (AMD EPYC).", "The learned potential PET-OMat, finite-difference Hessian to precondition DFT's relaxation, 2 runs (18 atoms): 10 s each on 4 vCPUs (AMD EPYC).", "VASP, r²SCAN relaxation, 2 runs (18 atoms): 16 min (50 k-points, 5 steps) and 16 min (15 k-points, 7 steps) on 16 vCPUs (AMD EPYC).", "VASP, r²SCAN single point with band energies (18 atoms, 24 k-points, bands at 81 k-points): 12 min on 16 vCPUs (AMD EPYC).", "Together these used 13 vCPU-hours."]}}